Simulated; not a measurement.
{"formula": "BaNi12P6", "space_group": "R-3m", "property": "optical response and colour of a metal", "method": {"name": "r²SCAN", "program": "dft", "known_error": "In our tests on 21 metals, its reflectance near 633 nm missed the measured one by 4 percentage points in the median, but by 19 to 28 in copper, TiN and AuAl₂, and in an earlier test by 38 in VN."}, "notes": ["The spectrum is that of independent particles, without local fields or spin–orbit coupling. The free electrons' damping isn't calculated, but taken as 0.1 eV. The transitions between bands are smeared by 0.1 eV, and their lifetimes, which would smooth peaks and dips, are left out.", "A reflectance is a flat surface's at normal incidence, and the colour is that of its mirror reflection in daylight. They and ε are means over polarisations. The film is free-standing and has that mean ε, and the sunlight is AM1.5G. The sphere is far smaller than the wavelength, and a value for a range is a mean over photon energy.", "The lowest plasmon is taken as the first energy at which ε₁ rises through zero with an ε₂ under 2, or under 5 if that zero is sharp. The strongest peak of energy loss can lie far higher. Over 8 eV ε₁ often grazes zero, so the plasmon can be many eV wide, and another zero could have counted. Its energy hasn't been tested against measurement."], "values": {"unscreened_plasma_energy_of_free_electrons_eV": 2.2, "least_unscreened_plasma_energy_over_polarisations_eV": 2.12, "polarisation_of_plasmon_and_onset": "none, as they are those of the mean ε", "lowest_plasmon_eV": 22.04, "interband_onset_eV": null, "reflectance_percent": {"450 nm": 43, "550 nm": 43, "633 nm": 44, "650 nm": 46}, "permittivity_at_633_nm": {"ε1": 0.71, "ε2": 12}, "interband_ε2": {"0.5 eV": 62, "0.75 eV": 43, "1 eV": 42, "1.25 eV": 25, "1.5 eV": 20, "2 eV": 12, "3 eV": 10, "5 eV": 6.3}, "colour_CIELAB": {"L*": 72, "a*": -1, "b*": 1, "C*": 1}, "sunlight_absorbed_by_an_opaque_piece_percent": 47, "daylight_through_a_10_nm_film_percent": 34, "width_of_hyperbolic_range_eV": 0.0, "absorption_of_a_small_sphere_in_water_um2_per_um3": {"400 to 700 nm": 19, "700 to 1350 nm": 6.5}, "mean_interband_ε2_from_800_to_2500_nm": 37}, "structure": {"cell": {"a": 10.264, "c": 8.123}, "sites": [["Ba", "3a", 0, 0, 0], ["Ni", "18g", 0.3651, 0, 0.5], ["Ni", "18h", 0.0974, 0.9026, 0.3745], ["P", "18h", 0.1398, 0.8602, 0.6314]], "relaxed_in": "r²SCAN", "starting_structure": "a calculated one from the Alexandria database"}, "ground_state": {"method": "r²SCAN", "program": "dft", "energy_above_hull_meV_per_atom": 93, "magnetic_order": "none"}, "notes_on_the_results": {"notes": ["The free electrons' plasma energy is 2.20 eV (2.2 across c and 2.1 along c). The mean ε₁ first rises through zero at 0.63 eV, but with an ε₂ of 50 that is too damped to count as a plasmon. The lowest zero that is sharp, or has little loss, is the plasmon at 22.04 eV.", "The mean ε₂ of the transitions between bands is already over 1 at 0.3 eV, the lowest energy that is looked at, so no onset is given. A clear window, in which it stays under 1 just above the plasmon, is looked for only where the plasmon lies under 5 eV.", "At 633 nm, depending on the polarisation, it reflects 45% across c and 42% along c, a contrast of 3 points.", "The absorption of a small sphere of it in water has no strong, clear peak between 0.5 and 5 eV, but rises to 51 μm² per μm³ by 5 eV. The sphere's plasmon needs ε₁ near −3.5 and a small ε₂.", "From 7.14 eV to 8 eV, the highest that is looked at, ε₁ is negative for one polarisation and positive for another, and that is the widest of several such stretches. But to count as hyperbolic it has to be larger in size than ε₂ in both, and no such range is 0.05 eV wide. Within that stretch it comes nearest at 7.61 eV, where ε is 0.99 + 5.0i across c and −1.1 + 5.5i along c."]}, "run_times": {"this_property": ["r²SCAN single point with independent-particle optics (19 atoms, 275 k-points, 273 bands, k·p interpolation between the k-points): 6.9 min on 4 vCPUs (Intel Xeon)."]}}